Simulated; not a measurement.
{"formula": "Sr2Zn3Ga2", "space_group": "C2/m", "property": "relaxed structure and formation energy", "method": {"name": "r²SCAN", "program": "dft", "known_error": "On alloys and other crystals with few anions or none in our tests, it missed measured formation enthalpies by 0.05 eV per atom and volumes by 1.5% on average. Its competing phases and elements may have used any of our builds. Put on one zero, their energies agreed within 0.13 meV per atom in nine of ten, but about one magnetic run in fifty ended in another state."}, "notes": ["A learned potential took the relaxation's first steps, and DFT finished it. No distortion of lower symmetry was looked for, except any that an order of spins or orbitals brings, so the crystal may be unstable against one.", "The hull is built from a list of measured and predicted phases of these elements, in the same method. Most of those were relaxed by a learned potential and then loosely by DFT, which in a few left the potential's cell as it was.", "The states at the Fermi level are averaged over about 0.1 eV.", "A label such as Zn1 counts that element's sites, in the structure's order.", "The formation energy is relative to fcc Sr (ferromagnetic in r²SCAN, unlike the real metal; the moments lower that metal by about 8 meV per Sr atom), hcp Zn and α-Ga.", "Our list of phases has no other structure of this formula, so none was compared."], "values": {"formation_energy_eV_per_atom": -0.329, "energy_above_hull_meV_per_atom": 75, "cohesive_energy_eV_per_atom": 2.28, "band_gap_eV": 0.0, "states_at_fermi_level_per_eV_per_atom": 0.58, "unenhanced_sommerfeld_coefficient_mJ_per_K2_per_mol_of_atoms": 1.36, "density_g_per_cm3": 5.02, "volume_Å3_per_atom": 24.14, "magnetic_order": "none", "dimensions_of_bonding": 3, "is_polar": false, "nearest_neighbours_Å": {"Zn–Zn": 2.43, "Zn–Ga": 2.6, "Sr–Ga": 3.33}, "neighbours": {"Sr": "5 Ga at 3.33 to 3.68 Å and 8 Zn at 3.35 to 3.80 Å", "Zn1": "2 Zn at 2.47 Å, 4 Ga at 2.60 Å and 6 Sr at 3.80 Å", "Zn2": "2 Zn at 2.43 and 2.47 Å, 2 Ga at 2.63 Å and 5 Sr (2 at 3.35, 2 at 3.36 and 1 at 3.44 Å)", "Ga": "4 Zn (2 at 2.60 and 2 at 2.63 Å), 1 Ga at 2.98 Å and 5 Sr at 3.33 to 3.68 Å"}, "lowest_mixture_of_other_formulas": [{"formula": "SrZnGa", "space_group": "Imm2", "share_of_atoms": 0.571, "formation_energy_eV_per_atom": -0.426, "structure_is_from": "OQMD"}, {"formula": "SrZn5", "space_group": "Pnma", "share_of_atoms": 0.286, "formation_energy_eV_per_atom": -0.26, "structure_is_from": "the Materials Project"}, {"formula": "SrGa2", "space_group": "P6/mmm", "share_of_atoms": 0.143, "formation_energy_eV_per_atom": -0.602, "structure_is_from": "the Materials Project"}], "energy_above_that_mixture_meV_per_atom": 75}, "structure": {"cell": {"a": 11.797, "b": 4.264, "c": 6.94, "beta": 104.52}, "sites": [["Sr", "4i", 0.3227, 0, 0.2703], ["Zn", "2a", 0, 0, 0], ["Zn", "4i", 0.0505, 0, 0.3671], ["Ga", "4i", 0.4007, 0, 0.8179]], "relaxed_in": "r²SCAN", "before_relaxation": {"source": "a calculated one from the Alexandria database", "space_group": "C2/m", "cell": {"a": 11.589, "b": 4.425, "c": 7.049, "beta": 109.57}, "sites": [["Sr", "4i", 0.3284, 0, 0.2617], ["Zn", "2a", 0, 0, 0], ["Zn", "4i", 0.0591, 0, 0.3785], ["Ga", "4i", 0.3906, 0, 0.8003]]}}, "notes_on_the_results": {"notes": ["No lower state came from starting with parallel spins."]}, "run_times": {"relaxation_and_ground_state": ["The learned potential PET-MAD, first guess at the structure, which DFT may not use (7 atoms): 10 s on 4 vCPUs (AMD EPYC).", "r²SCAN single point, 4 runs (7 atoms): from 9 s (192 k-points, light settings) to 22 s (192 k-points, spin-polarised, light settings) on 4 vCPUs, summing to 66 s.", "r²SCAN single point (7 atoms, 576 k-points): 14 s on 16 vCPUs (AMD EPYC).", "r²SCAN relaxation, 2 runs (7 atoms): 14 s (240 k-points, 6 steps) and 21 s (576 k-points, 4 steps) on 16 vCPUs (AMD EPYC).", "r²SCAN single point with band energies (7 atoms, 288 k-points, bands at 369 k-points): 12 s on 16 vCPUs (AMD EPYC).", "Together these used 21 vCPU-minutes."]}}